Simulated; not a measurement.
{"formula": "Cs2CuBr2Cl2", "space_group": "Cmce", "property": "orbital make-up of the electronic states", "method": {"name": "r²SCAN+U+rVV10 (U = 3 eV on Cu), with Löwdin's projections of the states", "program": "our DFT code", "known_error": "In our tests on eleven compounds of Cr to Ni, VASP's U, which acts on other orbitals than our DFT code's, gave the d states 1 to 9 points more of the valence edge, in one made the lowest empty state another band's, and moved the d states' centre up by up to 0.4 eV and the anion's p down by up to 0.6 in the five where those were compared, while another choice of orbitals often changes a share by 10 to 60% of itself."}, "notes": ["Our DFT code projects the states on free atoms' orbitals, made orthogonal by Löwdin's method, and our own script averages over energy, so counts and shares are approximate.", "A shell's centre is the mean energy of the middle 80% of its filled states, over all its element's atoms, and its marks are the means around their 10% and 90% points. Its count includes its share of the bonds, so a formally empty shell has one too.", "Energies are from the valence-band top, and states are counted down to −12 eV, or −17 for Cs 5p, Br 4p and Cl 3p. A shell may have gaps between its marks, so its centre is a mean and needn't be a level. Weight in a distant band can pull a mark far out, and the centre too.", "The U lowers the filled states of the shell that it acts on and raises the empty ones, so these figures depend on its size.", "The shares of the highest filled and the lowest empty state are means over any states that are degenerate with them. Those within 0.3 eV can differ, since a flatter band nearby can outweigh that state.", "The rest of the states lies in shells that aren't named, such as most elements' outer s, or in no orbital, as between the atoms. Most metals' empty p shells aren't projected on, so their neighbours' counts and shares take in part of that weight.", "The empty d shell of Cs isn't projected on, so the other atoms' shares take in part of that weight.", "These states are calculated without spin–orbit coupling, which would split Br 4p and Cs 5p.", "The remaining notes are on the crystal's structure and ground state.", "In our tests on five chlorides and bromides, the gap in r²SCAN with a U was up to 1.5 eV too narrow.", "r²SCAN+U+rVV10 can choose the wrong magnetic order, or give one to a crystal that really has none."], "caution": "The crystal's structure or ground state is in some doubt; see the notes after the results.", "structure": {"cell": {"a": 16.795, "b": 7.397, "c": 7.398}, "sites": [["Cs", "8d", 0.3641, 0, 0], ["Cu", "4a", 0, 0, 0], ["Br", "8d", 0.1494, 0, 0], ["Cl", "8f", 0, 0.216, 0.216]], "relaxed_in": "r²SCAN+U+rVV10 (U = 3 eV on Cu)", "starting_structure": "a calculated one, made by putting other elements into a structure from the Materials Project or the Crystallography Open Database and relaxing it with the learned potential PET-OMat"}, "values": {"filled_shells": {"Cs 5p": {"electrons_per_atom": 6.0, "centre_eV": -6.51, "lower_mark_eV": -6.7, "upper_mark_eV": -6.2}, "Cu 3d": {"electrons_per_atom": 9.4, "centre_eV": -3.26, "lower_mark_eV": -4.4, "upper_mark_eV": -1.5}, "Br 4p": {"electrons_per_atom": 5.6, "centre_eV": -1.12, "lower_mark_eV": -2.9, "upper_mark_eV": -0.4}, "Cl 3p": {"electrons_per_atom": 5.6, "centre_eV": -1.79, "lower_mark_eV": -3.9, "upper_mark_eV": -0.5}}, "shares_within_0.3_eV_of_the_valence_band_top_percent": {"Br 4p": 51, "Cl 3p": 35, "Cu 3d": 12, "the rest": 3}, "shares_within_0.3_eV_of_the_conduction_band_bottom_percent": {"Cu 3d": 48, "Br 4p": 27, "Cl 3p": 21, "the rest": 4}, "shares_of_the_highest_filled_state_percent": {"Cl 3p": 54, "Br 4p": 25, "Cu 3d": 18, "the rest": 2}, "shares_of_the_lowest_empty_state_percent": {"Cu 3d": 48, "Br 4p": 28, "Cl 3p": 19, "the rest": 5}, "other_spins_edge_below_the_valence_band_top_eV": 0.26, "other_spins_edge_above_the_conduction_band_bottom_eV": 3.21, "top_and_bottom_have_opposite_spins": true}, "ground_state": {"method": "r²SCAN+U+rVV10", "program": "our DFT code", "energy_above_hull_meV_per_atom": 0, "magnetic_order": "ferromagnetic", "kind_of_order_is_decided_in_this_method": false}, "notes_on_the_results": {"notes": ["The highest energy at which Cs 5p holds most of the states is −6.39 eV, and the next band begins 1.15 eV above that.", "The remaining notes are on the crystal's structure and ground state.", "The magnetic order is undecided, since the lowest states are too close to rank with confidence.", "The electrons with a U may settle in several states, and this is the lowest that a search found in this cell."]}, "run_times": {"this_property": ["Our DFT code, r²SCAN+U+rVV10 single point with density of states (14 atoms, 4×4×4 k-mesh, 8×8×8 k-mesh for the density of states, spin-polarised): 83 s on 16 vCPUs (Intel Xeon)."]}}